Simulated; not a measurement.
{"formula": "MnAl", "space_group": "P4/nmm", "property": "magnetic ordering temperature, exchange couplings and magnons", "method": {"name": "r²SCAN linear response, with a classical Monte Carlo", "program": "The DFT code and UppASD 6.0.2"}, "notes": ["The spins are turned slightly, with all the electrons free to relax, and the energy is mapped on E = −Σ J e·e over pairs of unit vectors, so a positive J favours parallel spins.", "The model leaves out anisotropy, which can hold a collinear order against a small gain.", "The Curie–Weiss temperature is much rougher than an ordering temperature, and can have the wrong sign where couplings compete.", "A coupling's neighbours are the number of such pairs that an atom of its first site has, on average.", "The remaining notes are on the crystal's structure and ground state.", "r²SCAN can give a metal moments that are too large, or that the real one lacks, and can choose the wrong order.", "r²SCAN's large moments on Mn made several metals' volumes over 5% too large in our tests."], "caution": "Some of these results are doubtful; see the notes after them.", "structure": {"origin_choice": 2, "cell": {"a": 3.153, "c": 5.702}, "sites": [["Mn", "2c", 0.25, 0.25, 0.1204], ["Al", "2c", 0.25, 0.25, 0.6392]], "relaxed_in": "r²SCAN", "starting_structure": "a calculated one from the Alexandria database"}, "values": {"neel_temperature_K": null, "mean_field_temperature_K": null, "curie_weiss_temperature_K": -872, "model_keeps_the_order": false, "magnon_bandwidth_meV": null, "mean_spins_with_what_they_induce_μB": {"Mn": 3.01}, "chief_couplings": [{"pair": "Mn–Mn", "distance_Å": 2.62, "neighbours": 2, "spins": "parallel", "J_meV": -24.4}, {"pair": "Mn–Mn", "distance_Å": 2.62, "neighbours": 2, "spins": "opposed", "J_meV": -8.8}, {"pair": "Mn–Mn", "distance_Å": 3.15, "neighbours": 2, "spins": "parallel", "J_meV": 38.8}, {"pair": "Mn–Mn", "distance_Å": 3.15, "neighbours": 2, "spins": "opposed", "J_meV": 25.3}, {"pair": "Mn–Mn", "distance_Å": 4.46, "neighbours": 4, "spins": "opposed", "J_meV": -24.7}, {"pair": "Mn–Mn", "distance_Å": 4.87, "neighbours": 2, "spins": "parallel", "J_meV": -24.3}, {"pair": "Mn–Mn", "distance_Å": 4.87, "neighbours": 2, "spins": "opposed", "J_meV": -18.2}, {"pair": "Mn–Mn", "distance_Å": 5.17, "neighbours": 2, "spins": "parallel", "J_meV": -19.5}, {"pair": "Mn–Mn", "distance_Å": 5.17, "neighbours": 2, "spins": "opposed", "J_meV": -13.5}, {"pair": "Mn–Mn", "distance_Å": 5.17, "neighbours": 4, "spins": "half opposed", "J_meV": -4.3}, {"pair": "Mn–Mn", "distance_Å": 5.7, "neighbours": 2, "spins": "parallel", "J_meV": 21.5}]}, "measured": ["Measured on MnAl (phase not stated): Curie-Weiss temperature 646 K (approximate)."], "ground_state": {"method": "r²SCAN", "program": "dft", "energy_above_hull_meV_per_atom": 169, "magnetic_order": "antiferromagnetic"}, "notes_on_the_results": {"notes": ["In this calculation it is a metal.", "All of one atom's couplings add up to: Mn +140 meV. In such a sum each counts as positive where it favours this order. The model fades them out between 12 and 24 Å, and each sum is of the faded ones, though the chief couplings are given whole. Pairs that the crystal's symmetry relates have different couplings in this order, which no Heisenberg model on a rigid lattice would give. One cause may be that the order strains the cell, so that the pairs' lengths differ from those listed by up to 0.13 Å. The couplings are therefore averaged, and then add up to: Mn +148 meV. In the model, parallel spins lie 187 meV per spin above this order, with the structure held.", "Cooled in UppASD, the model ends in a spiral or canted state, 39 meV per spin below this order. That gain is 34.7% of the cooled state's energy. In that state the Mn–Mn pairs at 3.15 Å that are opposed in this order have a mean cosine of +0.31, and the Mn–Mn pairs at 4.46 Å that are opposed in this order have a mean cosine of +0.31. That is for the averaged couplings. With those that were calculated, a small turn lowers this order's energy markedly, so a canted state or another order may lie lower.", "In a classical Monte Carlo (UppASD) the cooled state orders at 469 K, against 878 K in mean field. Since that state isn't the collinear order that was calculated, neither of its temperatures is given as a value. Couplings from small turns may not hold so far from the calculated order, so they suggest only that turning some spins would lower it.", "The response is on a k-mesh of 768 points, with a smearing of 0.1 eV.", "A metal's distant couplings converge slowly. In our test on 142 metals of up to 16 atoms, by the force theorem, a k-mesh 1.5 times as fine, with the couplings faded out by 36 Å, changed the mean-field temperature by a median 1%. It changed those stiffnesses and magnon speeds that we would give as values by a median 3%, and one in ten by over 14%, and it reversed the order's stability against small turns in 9 of the metals.", "The remaining notes are on the crystal's structure and ground state.", "The crystal lies 169 meV per atom above another structure of this formula, one from the Materials Project in space group P4/mmm.", "In its magnetic order, a distortion strains the crystal by up to 1.3% and shifts atoms by up to 0.05 Å, which is averaged out in the structure that is given."]}, "run_times": {"this_property": ["r²SCAN single point (8 atoms, 140 k-points, spin-polarised, light settings): 12 s on 4 vCPUs (Intel Xeon).", "r²SCAN single point with exchange couplings (8 atoms, 768 k-points, spin-polarised): 20 min on 8 vCPUs (Intel Xeon).", "UppASD, classical Heisenberg Monte Carlo temperature scan with the model's ground state (4 spins and 4,128 couplings per cell, supercells of some thousands of spins): 11 min on 4 vCPUs (AMD EPYC).", "Together these used 3.4 vCPU-hours."]}}